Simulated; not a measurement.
{"formula": "Ti11Se4", "space_group": "C2/m", "property": "vacancy", "of": {"defect": "Se vacancy", "charge": 0}, "method": {"name": "r²SCAN supercell, relaxed in a fixed cell", "program": "dft", "known_error": "In 25 pure metals the vacancy's energy was 0.3 eV from the measured one on average and up to 1.1 eV off; no alloy or metallic compound was checked, and of magnetic compounds only two oxides, whose O vacancies were 0.3 and 0.9 eV too high."}, "notes": ["An element's sites are numbered in the order in which the structure lists them.", "The remaining notes are on the crystal's structure and ground state.", "r²SCAN can give a metal moments that are too large, or that the real one lacks, and can choose the wrong order."], "values": {"formation_energy_with_its_atom_put_in_its_element_eV": null, "element_as": null, "change_of_net_moment_muB": null}, "structure": {"cell": {"a": 25.611, "b": 3.431, "c": 19.249, "beta": 117.97}, "sites": [["Ti", "2a", 0, 0, 0], ["Ti", "4i", 0.0033, 0, 0.2472], ["Ti", "4i", 0.0242, 0, 0.4335], ["Ti", "4i", 0.0839, 0, 0.935], ["Ti", "4i", 0.117, 0, 0.1963], ["Ti", "4i", 0.1173, 0, 0.7102], ["Ti", "4i", 0.1449, 0, 0.3958], ["Ti", "4i", 0.1606, 0, 0.5822], ["Ti", "4i", 0.1996, 0, 0.0991], ["Ti", "4i", 0.2117, 0, 0.93], ["Ti", "4i", 0.271, 0, 0.4652], ["Ti", "4i", 0.2779, 0, 0.2934], ["Ti", "4i", 0.2896, 0, 0.6554], ["Ti", "4i", 0.4026, 0, 0.1668], ["Ti", "4i", 0.4029, 0, 0.9374], ["Ti", "4i", 0.4319, 0, 0.4284], ["Ti", "4i", 0.4883, 0, 0.8745], ["Se", "4i", 0.304, 0, 0.8002], ["Se", "4i", 0.3097, 0, 0.1849], ["Se", "4i", 0.3309, 0, 0.0101], ["Se", "4i", 0.3904, 0, 0.5321], ["Se", "4i", 0.4098, 0, 0.7203], ["Se", "4i", 0.4694, 0, 0.321]], "relaxed_in": "r²SCAN", "starting_structure": "a calculated one from the Materials Project"}, "ground_state": {"method": "r²SCAN", "program": "dft", "energy_above_hull_meV_per_atom": 1, "magnetic_order": "antiferromagnetic"}, "notes_on_the_results": {"notes": ["Its energy isn't settled. Its run on the final, finer k-points didn't finish, which leaves only its energy on the relaxation's. In a supercell of 180 atoms that repeats every 13.7 Å, the calculation gave 4.13 eV for the vacancy on Se2, against trigonal Se (space group P3_121). The cell's net moment changed by 0.13 μB. A lone vacancy's energy in this crystal may be very different, so nothing here counts as a value. A learned potential (PET-OMat) gave DFT its first guess."]}, "run_times": {"this_property": ["Choice of a supercell: 2 s on 16 vCPUs (AMD EPYC).", "The learned potential PET-OMat, relaxations of a supercell with a vacancy (179 atoms, 6 defect positions): 1.9 min on 16 vCPUs (AMD EPYC).", "r²SCAN relaxation in a fixed cell, 8 runs (8 k-points, spin-polarised): from 7.3 min to 20 min (both of those: 179 atoms, 5 steps) on 32 vCPUs, summing to 1.8 h.", "r²SCAN single point (90 atoms, 120 k-points, spin-polarised): 22 min on 32 vCPUs (AMD EPYC).", "r²SCAN single point, 7 runs (spin-polarised): from 2.9 min (90 atoms, 16 k-points) to 36 min (179 atoms, 8 k-points) on 16 vCPUs, summing to 1.8 h.", "r²SCAN single point, out of memory, 2 runs (179 atoms, 60 k-points, spin-polarised): 24 to 47 s each on 16 vCPUs.", "Together these used 99 vCPU-hours.", "Its runs, timed or not, include those on the perfect crystal, but not any shared ones behind its element's energy."]}}